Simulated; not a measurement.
{"formula": "VW2Ru5B2", "space_group": "P4/mbm", "property": "magnetic ground state among collinear orders", "method": {"name": "r²SCAN", "program": "dft", "known_error": "On metals of V to Ni other than oxides and halides in our tests, it told rightly whether a magnet has a net moment or is an antiferromagnet in 82 of 96, made strong magnets' net moments 14% too large on average, and gave moments to 13 of 22 that have no magnetic order. Its competing phases and elements may have used any of our builds. Put on one zero, their energies agreed within 0.13 meV per atom in nine of ten, but about one magnetic run in fifty ended in another state."}, "notes": ["The moments are spins alone, and a site's is that within a sphere whose radius is about 0.4 of its atom's shortest bond.", "A label such as Ru2 counts that element's sites, in the structure's order.", "The values with spin–orbit coupling rest on a further run, with no atom moved and the spins started along c. All the others leave it out.", "Plain r²SCAN's moments in the antiferromagnetic metals that we tested were about right where the measured ones are large, but 1 to 2 μB too high where those are about 2 μB or less. Plain r²SCAN also gives moments, small or large, to many metals that have no magnetic order."], "caution": "Some of these results are doubtful; see the notes after them.", "values": {"magnetic_order": "antiferromagnetic", "kind_of_order_is_decided_in_this_method": false, "net_moment_μB_per_formula_unit": 0.0, "site_moments_μB": {"V": [0.65, -0.65], "Ru2": [0.03, -0.03, 0.0]}, "with_spin_orbit": {"sizes_of_spin_moments_μB": {"V": 0.64}}, "without_it_on_the_same_k_points": {"sizes_of_spin_moments_μB": {"V": 0.66}}, "list_of_orders": [{"order": "parallel spins", "energy_meV_per_magnetic_atom": 0}, {"order": "spins opposed in none of the V–V pairs at 2.87 Å and half at 6.57 Å", "energy_meV_per_magnetic_atom": 1.0}, {"order": "spins opposed in none of the V–V pairs at 2.87 Å and all at 6.57 Å", "energy_meV_per_magnetic_atom": 2.9}, {"order": "the ground state's order (spins opposed in half of the V–V pairs at 2.87 Å and none at 6.57 Å)", "energy_meV_per_magnetic_atom": 11.5}]}, "structure": {"cell": {"a": 9.297, "c": 2.872}, "sites": [["V", "2a", 0, 0, 0], ["W", "4g", 0.1787, 0.6787, 0], ["Ru", "2c", 0, 0.5, 0.5], ["Ru", "8j", 0.0695, 0.2154, 0.5], ["B", "4g", 0.3759, 0.8759, 0]], "relaxed_in": "r²SCAN", "starting_structure": "a calculated one from the Alexandria database"}, "ground_state": {"method": "r²SCAN", "program": "dft", "energy_above_hull_meV_per_atom": 41}, "notes_on_the_results": {"notes": ["By their coarse meshes of k-points, the list's energies can be several meV off.", "The magnetic order is undecided, since the lowest states are too close to rank with confidence. One of them has a net moment of 0.7 μB per formula unit, and the values are for another. Spins are opposed in half of the V–V pairs at 2.87 Å. The spins form (001) layers 2.9 Å apart, two up and two down.", "This is the lowest state found from eight collinear starts. The list's distances and energies, per V, are from rougher runs with fewer k-points, on the structure relaxed from parallel spins. With the two compared states relaxed and with the full k-points, this state lies 2.0 meV per V below parallel spins. The list leaves out the state without moments, which lies at +17.0.", "In its magnetic order, a distortion shifts atoms by up to 0.03 Å, which is averaged out in the structure that is given."]}}